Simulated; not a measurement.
{"formula": "YPtZn3", "space_group": "Cmcm", "property": "electric field gradients and quadrupole couplings", "method": {"name": "r²SCAN", "program": "dft", "known_error": "These runs use's own PAW data, which differ from the ground state's."}, "notes": ["The gradients are for atoms at rest. Vzz is the tensor's principal value of largest size. A coupling is the size of eQVzz/h, for the isotope's tabulated quadrupole moment Q (Stone, IAEA, INDC(NDS)-0833, 2021). A site's number counts its element's sites in the structure's order.", "Spin–orbit coupling is left out, which can move the gradients at and beside Pt. In our tests it moved some heavy elements' by next to nothing, and Bi's in Bi₂Se₃ by over half.", "We haven't compared a gradient at Pt with measurement, so the known error doesn't cover it."], "caution": "Some of these results are doubtful; see the notes after them.", "structure": {"cell": {"a": 5.569, "b": 11.596, "c": 5.558}, "sites": [["Y", "4c", 0, 0.2495, 0.25], ["Pt", "4c", 0, 0.6491, 0.25], ["Zn", "4c", 0, 0.8647, 0.25], ["Zn", "8e", 0.2556, 0, 0]], "relaxed_in": "r²SCAN", "starting_structure": "a calculated one from the Alexandria database"}, "values": {"sites": {"Y": {"Vzz_1e21_V_per_m2": 8.44, "asymmetry": 0.02}, "Pt": {"Vzz_1e21_V_per_m2": -14.6, "asymmetry": 0.16, "Vzz_axis": "along b (towards a neighbouring Zn)"}, "Zn1": {"Vzz_1e21_V_per_m2": -5.47, "asymmetry": 0.02, "isotope": "67Zn", "quadrupole_coupling_size_MHz": 16.1, "highest_NQR_line_MHz": 4.84}, "Zn2": {"Vzz_1e21_V_per_m2": -3.65, "asymmetry": 0.2, "isotope": "67Zn", "quadrupole_coupling_size_MHz": 10.8, "highest_NQR_line_MHz": 3.21}}}, "ground_state": {"method": "r²SCAN", "program": "dft", "energy_above_hull_meV_per_atom": 51, "magnetic_order": "none"}, "notes_on_the_results": {"notes": ["By Löwdin's projections in the DFT code, Pt's d orbitals hold 9.24 electrons, and dxy + dx²−y² − (dxz + dyz)/2 − dz² is −0.01, with z along the axis of Vzz. These counts move charge from anions to cations, so they compare only between sites with like neighbours, and to about 0.03 electron. A positive imbalance makes Vzz more positive, but uneven p orbitals, which aren't counted, often outweigh it.", "The gradient at Pt is what is left of large parts that cancel.", "At Y, Zn1 and Zn2, a coarser mesh of k-points may change the gradient by up to a quarter, or by 0.04 × 10²¹ V/m² where it is small."]}, "run_times": {"this_property": ["r²SCAN single point with electric field gradients (10 atoms, 2,200 k-points): 68 s on 4 vCPUs (Intel Xeon).", "r²SCAN single point with electric field gradients on a coarser k-mesh as a check (10 atoms, 1,024 k-points): 73 s on 4 vCPUs (Intel Xeon).", "r²SCAN single point (10 atoms, 504 k-points): 31 s on 4 vCPUs (Intel Xeon).", "Together these used 11 vCPU-minutes."]}}